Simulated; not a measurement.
{"formula": "In4As3Se", "space_group": "I-42m", "property": "dilute substitutional solute", "of": {"solute": "La"}, "method": {"name": "r²SCAN+rVV10 supercell, relaxed in a fixed cell and corrected for its strain", "program": "dft", "known_error": "In pure non-magnetic metals, plain r²SCAN missed 22 measured heats of solution by 0.13 eV on average and up to 0.5, 32 changes of volume by 0.6 Å³ and up to 3.8, with transition metals' the worst, and 18 bindings with a vacancy by 0.07 eV and up to 0.2, and all three heats at saturation were 0.3 to 0.7 eV too high; no compound was checked."}, "notes": ["One atom of La took the place of one of In or As or Se in a supercell of 48 atoms that repeats every 11.6 Å, and the atoms were relaxed in the fixed cell. Each of four unlike sites was calculated.", "An element's sites are numbered in the order in which the structure lists them."], "structure": {"cell": {"a": 6.181, "c": 12.36}, "sites": [["In", "8i", 0.2431, 0.2431, 0.1281], ["As", "2a", 0, 0, 0], ["As", "4d", 0, 0.5, 0.25], ["Se", "2b", 0, 0, 0.5]], "relaxed_in": "r²SCAN+rVV10", "starting_structure": "a calculated one from the Materials Project"}, "values": {"heat_of_solution_from_its_element_eV": null, "heat_of_solution_at_saturation_eV": null, "change_of_volume_Å3_per_solute_atom": null}, "ground_state": {"method": "r²SCAN+rVV10", "program": "dft", "energy_above_hull_meV_per_atom": 104, "magnetic_order": "none"}, "notes_on_the_results": {"notes": ["With the La on In, a check fails. Of the 31 atoms over 5.1 Å away, it moves 1 by more than the 0.5 Å that is allowed. The largest such move is As's 0.50 Å, so the supercell may be too small for it, or the crystal unstable. With the La on As1, a check fails. Of the 31 atoms over 5.1 Å away, it moves 2 by more than the 0.5 Å that is allowed. The largest such move is In's 1.69 Å, so the supercell may be too small for it, or the crystal unstable. With the La on As2, a check fails. Of the 31 atoms over 5.1 Å away, it moves 1 by more than the 0.5 Å that is allowed. The largest such move is In's 0.55 Å, so the supercell may be too small for it, or the crystal unstable. So the numbers below are only as calculated, and none counts as a value.", "Its heat of solution on In is −2.51 eV, counted from double hcp La (space group P6_3/mmc), so dissolving it gives off heat. By these energies the host lies above a mixture of other phases, and so can't grow in equilibrium. The conditions that those would set stand in for its growth, and of them the one that favours the solute most is taken, with a chemical potential, counted from the element at 0 K, of −0.58 eV for In, in equilibrium with solid InSe from the Materials Project and solid In₂Se₃ from the Materials Project. The heat would be −1.55 eV on As1, −1.17 eV on Se and −1.12 eV on As2, in the growth that favours each. So those differences needn't be site preferences. The La prefers the site of In to that of As1 by 1.54 eV where the host is grown poorest in In, and the site of In to that of As1 by 0.38 eV where it is poorest in As or Se. At saturation the heat on In is 2.00 eV, with chemical potentials, counted from the elements at 0 K, of −3.93 eV for La and 0.00 eV for In, in equilibrium with elemental In, solid InSe from the Materials Project and solid La₂Se₃ (structure by analogy). That heat depends on how stable solid La₂Se₃ really is, for which only a predicted structure was used. The higher the heat at saturation, the less dissolves. The host lies 104 meV per atom above its competing phases of other formulas, and is taken as level with them for the chemical potentials, which is a convention: setting them by the host and some of those phases could move a heat by many times that much.", "With the La on In, relaxing moves the nearest atoms: 3 As by between 0.04 Å inwards and 0.25 Å outwards; 1 Se by 0.74 Å outwards. The La ends 0.70 Å off the site, and as nearest neighbours has 1 Se at 2.90 Å, 3 As at 2.96 to 3.00 Å and 1 In at 3.31 Å. By the cell's stress and the host's bulk modulus, each atom of La would shrink the crystal by 5.7 Å³, or 19% of a mean atom's volume. This state has no moments, and no run started with one on the solute.", "On Se the La would change the volume by −14.8 Å³, ends 2.18 Å off the site, and has 3 As at 2.85 to 2.93 Å and 4 In at 3.10 to 3.42 Å.", "No site between the atoms was calculated. Each cell was relaxed again after the La had been pushed 0.3 Å off its place, so that no symmetry could hold it. That gained no more than 0.02 eV. A lower form may still have been missed. Zero-point motion and the entropy of vibrations are left out."]}, "run_times": {"this_property": ["Choice of a supercell: 2 s on 16 vCPUs (AMD EPYC).", "r²SCAN+rVV10 single point (8 atoms, 720 k-points): 4 s on one H100 GPU.", "r²SCAN+rVV10 single point, 7 runs: from 61 s (8 atoms, 720 k-points) to 11 min (48 atoms, 120 k-points) on 16 vCPUs (Intel Xeon), summing to 46 min.", "r²SCAN+rVV10 relaxation in a fixed cell, 12 runs (48 atoms, 12 k-points): from 83 s (8 steps) to 6.5 min (16 steps) on 16 vCPUs, summing to 32 min.", "Together these used 21 vCPU-hours and 4 s of an H100.", "Its runs, timed or not, include those on the perfect crystal, but not any shared ones behind its elements' energies and its competing phases."]}}